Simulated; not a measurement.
{"formula": "K2ZnSb(SH)S3", "space_group": "P-1", "property": "point defect", "of": {"defect": "As on S's site", "site": ["S", "2i", 0.0062, 0.8049, 0.2948]}, "method": {"name": "HSE06 supercell at one k-point, with the atoms held where r²SCAN left them after a search in PBEsol, and corrected for its size", "program": "VASP 6.6.1, with our DFT code for the band gap and the permittivities, and pydefect 0.10.1 for the correction"}, "notes": ["The remaining notes are on the crystal's structure and ground state.", "The gap in r²SCAN is typically 20 to 30% too narrow, by our tests."], "caution": "Some of these results are doubtful; see the notes after them.", "structure": {"cell": {"a": 7.101, "b": 7.383, "c": 8.703, "alpha": 78.2, "beta": 89.04, "gamma": 86.51}, "sites": [["K", "2i", 0.205, 0.154, 0.0563], ["K", "2i", 0.268, 0.8866, 0.5828], ["Zn", "2i", 0.2617, 0.6241, 0.2147], ["Sb", "2i", 0.2523, 0.395, 0.6188], ["H", "2i", 0.4009, 0.6319, 0.9069], ["S", "2i", 0.0062, 0.8049, 0.2948], ["S", "2i", 0.2192, 0.6129, 0.9501], ["S", "2i", 0.3041, 0.3216, 0.3589], ["S", "2i", 0.4956, 0.1804, 0.7573]], "relaxed_in": "r²SCAN", "starting_structure": "a calculated one from the Open Quantum Materials Database"}, "values": {"host_band_gap_eV": 3.69, "stable_charges": null, "transition_levels": [{"charges": "+3/+1", "above_valence_band_eV": null, "below_conduction_band_eV": null}, {"charges": "+1/0", "above_valence_band_eV": null, "below_conduction_band_eV": null}, {"charges": "0/-1", "above_valence_band_eV": null, "below_conduction_band_eV": null}, {"charges": "-1/-3", "above_valence_band_eV": null, "below_conduction_band_eV": null}]}, "ground_state": {"method": "r²SCAN", "program": "our DFT code", "energy_above_hull_meV_per_atom": 0, "magnetic_order": "none"}, "notes_on_the_results": {"notes": ["Charges from +3 to −3 were calculated, in a supercell of 54 atoms whose images lie 10.6 Å apart. There, at one mean-value k-point, away from Γ, VASP relaxed 27 defect structures with PBEsol, and then, with r²SCAN, the best at each charge that the defect held. A relaxation stops, often at its first step in the second functional, once it is predicted to gain under 4 meV more in the first or 8 meV in the second, and that gain is counted. One that runs out of steps may have up to 50 meV left. The size correction (after Kumagai and Oba) uses a static permittivity of 6.4 to 9.7 by axis. Of three sites it is on the one that is lowest at a charge of −1, by 0.06 and 0.12 eV in PBEsol. Its other charges were started only there, and on another site its levels may differ. Of the four sites that S has, only three were calculated.", "VASP then ran HSE06 on six of the defect's structures and on the perfect cell, with the atoms held. Those are the states that were stable in r²SCAN or might become so, and the hybrid hasn't tested any other charge. The valence-band top is the perfect cell's highest level, moved by r²SCAN's step from its k-point to the true top, and the gap of 3.7 eV is HSE06's by our DFT code. These values leave out spin–orbit coupling, which narrows the ground state's gap by 0.03 eV.", "The study in r²SCAN has these doubts. At a charge of −3, but for the move of the conduction-band bottom to HSE06's, electrons are bound hardly more deeply than in the perfect crystal, if at all, and may lie on the host. So that charge isn't counted. Whether a charge more positive than −2 is stable isn't known, since that turns on an energy that this method can't give. Whether a charge more negative than −2 is stable isn't known, since that turns on an energy that this method can't give. The hybrid ran only on its structures, so a level beside a charge of −3 isn't settled here either.", "As the Fermi level rises through the gap, the defect's charge seems to go from +3 to +1, then 0, then −1, then −3. (+3/+1) isn't settled, and came out 0.72 eV above the valence-band top and 2.97 eV below the conduction-band bottom. It takes more than one electron at once (negative U), and there the charge +2 lies 0.30 eV higher. (+1/0) isn't settled, and came out 1.21 eV above the valence-band top and 2.48 eV below the conduction-band bottom. (0/−1) isn't settled, and came out 1.77 eV above the valence-band top and 1.92 eV below the conduction-band bottom. (−1/−3) isn't settled: at a charge of −2, the search for a trapped hole found only one that has at most a quarter of its orbital on any one atom, and whose depth this method can't give. Such a carrier can still be a small polaron that one atom shares with its neighbours. By r²SCAN or r²SCAN+rVV10, with the self-interaction taken out, most that we examined had over two thirds of their orbital on seven atoms. Whatever that state's energy, the charges −1 and −3 cross 3.26 eV above the valence-band top and 0.43 eV below the conduction-band bottom. The charge of −1 may not be stable at all, since the state at a charge of −2 may lie lower.", "Counting from the valence-band top, the study from r²SCAN's energies, in the same gap, has (+3/+1) at 0.66 eV; (+1/0) at 1.03 eV; (0/−1) at 1.76 eV; (−1/−3) unsettled at 3.22 eV. Not all of that study's levels are settled.", "At a charge of −1, it has 1 Zn at 2.40 Å and 1 Sb at 2.52 Å, where S had 1 Zn at 2.37 Å and 1 Sb at 2.44 Å. At a charge of 0, with one unpaired electron and 70% of the atoms' spin on one As, it has 1 Zn at 2.44 Å and 1 Sb at 2.60 Å, where S had 1 Zn at 2.37 Å and 1 Sb at 2.44 Å. At a charge of −3, it has 1 Zn at 2.40 Å and 1 Sb at 2.53 Å, where S had 1 Zn at 2.37 Å and 1 Sb at 2.44 Å, and lies 0.3 Å off the site, and one Sb atom has moved 0.8 Å off its site. At a charge of +1, it has 1 S at 2.36 Å, 1 Zn at 2.52 Å and 1 Sb at 2.59 Å, where S had 1 Zn at 2.37 Å and 1 Sb at 2.44 Å, and one S atom has moved 1.3 Å towards the defect's site. At a charge of +3, it has 2 S at 2.23 to 2.29 Å and 1 Sb at 2.65 Å, where S had 1 Zn at 2.37 Å and 1 Sb at 2.44 Å (of which 1 Zn is now 3.84 Å away), and lies 2.2 Å off the site, and one S atom has moved 2.6 Å towards the defect's site.", "At a charge of +3 at least one starting structure didn't settle, or rearranged the whole cell, and is left out.", "At a charge of +3 it has moved so far that it is really an interstitial beside a vacancy. Only the nearest neighbours are listed, so longer bonds may be left out.", "HSE06 often makes so wide a gap too narrow, by a few tenths of an eV or, in the widest, by over 2 eV, so levels may lie further from one edge or both than is given, and one just inside the true gap may be missed."], "on_the_method": {"known_error": "Only two deep acceptors' levels were checked, which were 0.06 and 0.13 eV deeper than measured."}}, "run_times": {"this_property": ["Our DFT code, r²SCAN single point (18 atoms, 24 k-points): 14 s on 4 vCPUs (AMD EPYC).", "Our DFT code, HSE06 single point with band energies (18 atoms, 18 k-points, bands at 5 k-points): 3.5 min on 16 vCPUs (AMD EPYC).", "Our DFT code, r²SCAN single point with band energies (18 atoms, 48 k-points, bands at 4 k-points): 6 s on 16 vCPUs (AMD EPYC).", "Our DFT code, r²SCAN DFPT Γ-point phonons, permittivity and Born charges with their ground state (18 atoms, 24 k-points, further k-points of its own for the field's response): 75 s on 16 vCPUs (AMD EPYC).", "pydefect, finite-size charge corrections, 63 runs: 2 to 4 s each on 4 vCPUs, summing to 2.8 min.", "Its runs, timed or not, include those on the perfect crystal, and the semilocal search for the defect's structures."]}}